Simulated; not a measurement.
{"formula": "CoFe2V3(PO4)6", "space_group": "P1", "property": "refractive index and optical absorption", "method": {"name": "r²SCAN+U by independent particles, moved to HSE06's gap, without excitons, local fields, phonons or spin–orbit coupling", "program": "dft", "known_error": "We have no test on magnets, and in our tests on 54 other crystals with direct gaps over 1.2 eV, it missed the refractive index measured below the gap by 3% on average."}, "notes": ["HSE06 can hold up moments and open a false gap in a compound that is really a metal, as many with one d electron or a mixed valence are.", "The onsets share the error of HSE06's gap. In our tests on 44 magnetic insulators of 3d metals, HSE06 missed the measured gap, mostly an edge of absorption, by 0.7 eV on average, and was usually too wide.", "The remaining notes are on the crystal's structure and ground state.", "In our tests on oxides, the gap in r²SCAN with a U missed measured ones by 0.5 eV on average, and was about as often too wide as too narrow.", "r²SCAN+U can choose the wrong magnetic order, or give one to a crystal that really has none.", "With a U, an order of the d orbitals can distort a crystal far more than it really does."], "caution": "Some of these results are doubtful; see the notes after them.", "values": {"refractive_index_at_long_wavelengths": 2.0, "electronic_permittivity": 4.01, "refractive_index_at_589_nm": 2.16, "refractive_index_at_589_nm_by_polarisation": {"at 48° from b": 2.07, "at 54° from c": 2.15, "at 29° from a": 2.26}, "birefringence_at_long_wavelengths": 0.035, "birefringence_at_589_nm": 0.187, "abbe_number": null, "onset_of_direct_absorption_at_1_per_μm_eV": 1.31, "onset_above_band_gap_eV": 0.03, "onset_of_direct_absorption_at_10_per_μm_eV": 2.91, "direct_absorption_at_589_nm_per_μm": 1.5, "efficiency_of_an_ideal_solar_cell_0.5_μm_thick_by_direct_absorption_percent": 23.1}, "structure": {"cell": {"a": 8.349, "b": 8.442, "c": 8.45, "alpha": 60.78, "beta": 61.08, "gamma": 61.18}, "sites": [["Co", "1a", 0, 0, 0], ["Fe", "1a", 0.3594, 0.3621, 0.3608], ["Fe", "1a", 0.8595, 0.8627, 0.8613], ["V", "1a", 0.2135, 0.2146, 0.2159], ["V", "1a", 0.5016, 0.5054, 0.5045], ["V", "1a", 0.7163, 0.7176, 0.7175], ["P", "1a", 0.105, 0.4029, 0.8163], ["P", "1a", 0.3182, 0.9012, 0.6053], ["P", "1a", 0.4017, 0.8167, 0.107], ["P", "1a", 0.6036, 0.321, 0.902], ["P", "1a", 0.8115, 0.1087, 0.4021], ["P", "1a", 0.9012, 0.6061, 0.3222], ["O", "1a", 0.0498, 0.2482, 0.84], ["O", "1a", 0.1006, 0.4458, 0.306], ["O", "1a", 0.1246, 0.9004, 0.7624], ["O", "1a", 0.1658, 0.363, 0.9821], ["O", "1a", 0.247, 0.8375, 0.0519], ["O", "1a", 0.2673, 0.4375, 0.6183], ["O", "1a", 0.3033, 0.0981, 0.4432], ["O", "1a", 0.3585, 0.9837, 0.1669], ["O", "1a", 0.3775, 0.7478, 0.5229], ["O", "1a", 0.4332, 0.6208, 0.2713], ["O", "1a", 0.4418, 0.3022, 0.1002], ["O", "1a", 0.4786, 0.8637, 0.6725], ["O", "1a", 0.52, 0.3783, 0.7485], ["O", "1a", 0.6, 0.8074, 0.9432], ["O", "1a", 0.613, 0.2706, 0.4344], ["O", "1a", 0.6669, 0.4835, 0.8645], ["O", "1a", 0.7479, 0.5197, 0.3803], ["O", "1a", 0.7622, 0.1306, 0.9027], ["O", "1a", 0.8037, 0.9435, 0.5977], ["O", "1a", 0.8378, 0.0566, 0.2455], ["O", "1a", 0.8611, 0.6705, 0.4834], ["O", "1a", 0.8977, 0.7655, 0.1324], ["O", "1a", 0.9411, 0.6002, 0.8038], ["O", "1a", 0.9794, 0.1713, 0.3611]], "relaxed_in": "r²SCAN+U (U = 2.3 eV on Co, 2.5 eV on Fe and 1 eV on V)", "starting_structure": "a calculated one from the Materials Project"}, "ground_state": {"method": "r²SCAN+U", "program": "dft", "energy_above_hull_meV_per_atom": 41, "magnetic_order": "ferrimagnetic", "kind_of_order_is_decided_in_this_method": false}, "notes_on_the_results": {"notes": ["Every transition is moved up by 0.66 eV, which makes the least direct gap 1.31 eV, as in HSE06. The band gap in HSE06 is 1.27 eV, and without a phonon or the flip of a spin nothing is absorbed between the two.", "The transition across r²SCAN+U's least direct gap, at Γ, is weak: its Kane energy 2|p|²/m is 0.02 eV, as a mean over polarisations. That is summed over the 4 transitions within about 0.03 eV of the lowest. No transition at that point up to 3.0 eV higher has a mean Kane energy of 1 eV.", "Up to 8 eV, the mean ε₂, smoothed by 0.1 eV, has peaks of 2.7 at 3.4 eV, 2.0 at 4.3 eV and 1.9 at 6.7 eV.", "Light of 589 nm lies above the direct gap, so the index there is the real part of a complex one, which we haven't tested and which can change fast with the wavelength. The mean index rises by 0.1359 from 656 to 486 nm, for an Abbe number of 8.6, which doesn't count, since the crystal absorbs at or near those wavelengths.", "Sunlight (AM1.5G) offers 36.6 mA/cm² above the band gap of 1.27 eV, of which a film 500 nm thick on a mirror, with no reflection at its front, absorbs 26.0. With only the radiative loss of a perfect absorber with that gap, a film's efficiency would be 23.1%. That is as uncertain as the absorption near the edge.", "The shift exceeds the gap that it corrects, so the strength of the absorption near the edge is uncertain. Where that absorption is strong, the index is uncertain too, even at long wavelengths. In a magnet one shift for all transitions is crude, and those within an ion's own shell, which colour many such crystals, are missing.", "The remaining notes are on the crystal's structure and ground state.", "The crystal's relaxation began in space group R3 with 36 atoms in the primitive cell, and didn't keep that symmetry.", "The magnetic order is undecided, since the lowest states are too close to rank with confidence.", "The gap depends on the order: in r²SCAN+U and on the same k-points, another state, with opposed spins and no net moment, has a gap that is 0.14 eV narrower."]}, "run_times": {"this_property": ["HSE06 single point with band energies (36 atoms, 3×3×3 k-mesh, bands at 11 k-points, spin-polarised): 3.5 min on 32 vCPUs (AMD EPYC).", "r²SCAN+U single point with independent-particle optics (36 atoms, 144 k-points, 36-point k-mesh for the optics, 261 bands, k·p interpolation between the k-points, spin-polarised): 3.8 min on 16 vCPUs (AMD EPYC).", "r²SCAN+U single point with independent-particle optics (36 atoms, 144 k-points, 1 k-point for the optics, 75 empty bands, spin-polarised): 14 min on 16 vCPUs (AMD EPYC).", "Together these used 6.6 vCPU-hours."]}}